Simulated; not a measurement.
{"formula": "RbH", "space_group": "Fm-3m", "property": "point defect", "of": {"defect": "interstitial Cu"}, "method": {"name": "DD-RSH-CAM supercell at one k-point, with the atoms held where r²SCAN+rVV10 left them after a search in PBEsol, and corrected for its size", "program": "VASP 6.6.1, with our DFT code for the band gap and the permittivities, and pydefect 0.10.1 for the correction", "known_error": "Only four levels of V to Ni in semiconductors were checked, which were 0.5 eV from measured ones on average and up to 1.2."}, "notes": ["Charges from +3 to −1 were calculated, in a supercell of 54 atoms whose images lie 12.6 Å apart. There, at one mean-value k-point, away from Γ, VASP relaxed ten defect structures with PBEsol, and then, with r²SCAN+rVV10, the best at each charge that the defect held. A relaxation stops, often at its first step in the second functional, once it is predicted to gain under 4 meV more in the first or 8 meV in the second, and that gain is counted. One that runs out of steps may have up to 50 meV left. The size correction (after Kumagai and Oba) uses a static permittivity of 7.2.", "Where Cu has a partly filled d or f shell, its levels are less sure, since its structures and spins come from semilocal functionals, and a hybrid too can misplace such a shell.", "Each charge's spin was chosen at a k-point that splits degenerate levels, and in PBEsol unless another came close there, so a higher one may be the true one. Only its likeliest places were calculated, so a lower one may have been missed. Only the nearest neighbours are listed, so longer bonds may be left out.", "The remaining notes are on the crystal's structure and ground state.", "The gap in r²SCAN+rVV10 is typically 20 to 30% too narrow, by our tests."], "caution": "Some of these results are doubtful; see the notes after them.", "structure": {"cell": {"a": 5.948}, "sites": [["Rb", "4a", 0, 0, 0], ["H", "4b", 0.5, 0.5, 0.5]], "relaxed_in": "r²SCAN+rVV10", "starting_structure": "a measured one, of the deuterated compound, from the Crystallography Open Database"}, "values": {"host_band_gap_eV": 5.74, "stable_charges": [3, 2, 1, -1], "further_charges_may_be_stable": true, "transition_levels": [{"charges": "+3/+2", "above_valence_band_eV": 0.35, "below_conduction_band_eV": 5.39}, {"charges": "+2/+1", "above_valence_band_eV": 2.16, "below_conduction_band_eV": 3.57}, {"charges": "+1/-1", "above_valence_band_eV": 5.0, "below_conduction_band_eV": 0.73}]}, "ground_state": {"method": "r²SCAN+rVV10", "program": "our DFT code", "energy_above_hull_meV_per_atom": 0, "magnetic_order": "none"}, "notes_on_the_results": {"notes": ["VASP then ran DD-RSH-CAM on five of the defect's structures and on the perfect cell, with the atoms held. Those are the states that were stable in r²SCAN or might become so, with any other spin that lay lowest in PBEsol but that neither of the two could hold, and the hybrid hasn't tested any other charge. The valence-band top is the perfect cell's highest level, moved by r²SCAN's step from its k-point to the true top, and the gap of 5.7 eV is DD-RSH-CAM's by our DFT code. DD-RSH-CAM's share of exact exchange falls from 100% at short range to 38% at long range, which is the inverse of the crystal's electronic permittivity, and is half way between at 0.4 Å.", "As the Fermi level rises through the gap, the defect's charge goes from +3 to +2, then +1, then −1. (+3/+2) lies 0.35 eV above the valence-band top and 5.39 eV below the conduction-band bottom. (+2/+1) lies 2.16 eV above the valence-band top and 3.57 eV below the conduction-band bottom. (+1/−1) lies 5.00 eV above the valence-band top and 0.73 eV below the conduction-band bottom. It takes more than one electron at once, but there the charge 0 lies 0.03 eV higher, so near that a negative U isn't shown.", "Counting from the valence-band top, the study from r²SCAN+rVV10's energies, in HSE06's gap of 3.9 eV, has (+3/+2) at 0.11 eV; (+2/+1) at 0.37 eV; (+1/0) at 3.79 eV. That puts (+3/+2) 3.79 eV, (+2/+1) 3.54 eV and (+1/0) 0.12 eV below HSE06's conduction-band bottom.", "At a charge of +1, it has 4 H at 1.70 Å, and 4 H atoms have moved 0.9 Å towards it. At a charge of +2, with one unpaired electron and 93% of the atoms' spin on one Cu, it has 4 H at 1.61 Å, and 4 H atoms have moved 1.0 to 1.1 Å towards it. At a charge of +3, it has 4 H at 1.48 to 1.51 Å, and 2 H atoms have moved 2.8 to 3.4 Å off their sites. At a charge of −1, it has 2 H at 2.72 Å and 4 Rb at 2.83 to 3.22 Å, and one Rb atom has moved 1.3 Å away from it.", "At a charge of +2, DD-RSH-CAM leaves a force of 0.8 eV/Å, net of any in the perfect cell, on an atom, so that state might gain up to some tenths of an eV by relaxing.", "In the study in r²SCAN, the last hole at a charge of +3 and +2 is bound hardly more deeply, if at all, than one that traps itself in the perfect crystal, which gains 0.61 eV with its self-interaction avoided. So it may belong or pass to the host, and those charges may not be stable.", "The remaining notes are on the crystal's structure and ground state.", "Learned potentials relaxed some other structures of this formula and put them higher, and DFT didn't calculate them, so one may still be lower."]}, "run_times": {"this_property": ["Our DFT code, r²SCAN DFPT permittivity and Born charges with their ground state (2 atoms, 6×6×6 k-mesh, further k-points of its own for the field's response): 5 s on 4 vCPUs (AMD EPYC).", "Our DFT code, RPA@r²SCAN dielectric matrix at one q-point with its ground state (2 atoms, 2×2×2 k-mesh, 472 empty bands, 150 eV screening cutoff): 3 s on 4 vCPUs (AMD EPYC).", "Our DFT code, DD-RSH-CAM single point (2 atoms, 5×5×5 k-mesh): 4 s on 16 vCPUs (AMD EPYC).", "Our DFT code, DD-RSH-CAM's screened stand-in single point with band energies (2 atoms, 5×5×5 k-mesh, bands at 1 k-point): 6 s on 16 vCPUs (AMD EPYC).", "Our DFT code, r²SCAN single point, 2 runs (2 atoms): 3 s (6×6×6 k-mesh) and 4 s (9×9×9 k-mesh) on 4 vCPUs (AMD EPYC).", "Our DFT code, r²SCAN single point with band energies, 2 runs (2 atoms, 6×6×6 k-mesh): 4 s (bands at 47 k-points) and 4 s (bands at 3 k-points) on 4 vCPUs.", "Our DFT code, HSE06 single point with band energies (2 atoms, 5×5×5 k-mesh, bands at 1 k-point): 5 s on 16 vCPUs (AMD EPYC).", "Our DFT code, r²SCAN single point with band energies (2 atoms, 7×7×7 k-mesh, bands at 4 k-points): 4 s on 4 vCPUs (AMD EPYC).", "Our DFT code, r²SCAN DFPT Γ-point phonons, permittivity and Born charges with their ground state (2 atoms, 6×6×6 k-mesh, further k-points of its own for the field's response): 8 s on 4 vCPUs (AMD EPYC).", "pydefect, finite-size charge corrections, 16 runs: 2 to 3 s each on 4 vCPUs, summing to 34 s.", "Its runs, timed or not, include those on the perfect crystal, and the semilocal search for the defect's structures."]}}